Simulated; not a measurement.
{"formula": "La2Hf2O7", "space_group": "Fd-3m", "property": "the optical frequencies, with the atoms that move in each", "method": {"name": "lattice dynamics at Γ, starting from the crystal as relaxed in RPBE", "program": "our DFT code", "run_in": "RPBE", "as_run": ["Our DFT code calculated the vibrations at Γ by perturbation theory in RPBE, for the relaxed crystal."], "in_general": "The harmonic frequencies at the zone centre of the primitive cell are calculated in the ground state's own method and magnetic order, for a metal or an insulator. They leave out the longitudinal shift, anharmonicity and the rest of the zone, so they can't show that a crystal is stable. Against 15 or more crystals' measurements, r²SCAN's and HSE06's highest frequency was typically 2 or 3% off, more if soft. Our DFT code gives the force constants, or VASP the forces on displaced atoms, from which our own scripts take them. The scripts impose the crystal's symmetry and the acoustic sum rule, and find the modes."}, "notes": ["Our DFT code calculated the vibrations at Γ by perturbation theory in RPBE, for the relaxed crystal."], "values": {"lowest_optical_vibration_at_Γ_in_cm⁻¹": 20, "highest_vibration_at_Γ_without_the_longitudinal_shift_in_cm⁻¹": 713}, "structure": {"origin_choice": 2, "cell": {"a": 10.916}, "sites": [["La", "16c", 0, 0, 0], ["Hf", "16d", 0.5, 0.5, 0.5], ["O", "8a", 0.125, 0.125, 0.125], ["O", "48f", 0.4202, 0.125, 0.125]], "relaxed_in": "RPBE", "starting_structure": "a calculated one from the Materials Project"}, "notes_on_the_results": {"notes": ["Optical vibrations at Γ in cm⁻¹, each with the element that has the largest share of its kinetic energy: 20 (×3, 99% La), 71 (×3, 53% La), 74 (×2, 86% La), 92 (×3, 97% Hf), 110 (×2, 52% O), 121 (×3, 79% La), 153 (×3, 65% Hf), 187 (89% Hf), 216 (×3, 97% O), 224 (×3, 100% O), 246 (81% La), 257 (×3, 97% O), 260 (×3, 52% O), 275 (×3, 100% O), 286 (×2, 100% O), 296 (×2, 46% O), 325 (×3, 94% O), 340 (85% O), 363 (×3, 100% O), 460 (×3, 95% O), 463 (100% O), 484 (×3, 100% O), 524 (×3, 99% O), 537 (×3, 100% O), 713 (×3, 100% O). In a polar crystal these are the transverse frequencies.", "Each element's frequency in cm⁻¹, if one of its atoms moved in every primitive cell, all in step, with the other atoms held, as a root mean square over sites and directions: La 131, Hf 160 and O 397. The root mean square of all the frequencies at Γ, with the three acoustic ones as zero, is 329 cm⁻¹."]}, "run_times": {"this_calculation": ["Our DFT code, RPBE DFPT Γ-point phonons with their ground state (22 atoms, 3×3×3 k-mesh): 25 s on 16 vCPUs (AMD EPYC)."]}}